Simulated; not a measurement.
{"fragment": "CCHC", "formula": "C3H", "covered_by": "C*, 4 in the cell, or 4.0 a nm²", "face": "Rh(111)", "about": "Part of a network of reactions for the thermal atomic layer deposition of Rh on itself. The slab was cut from the crystal at rev-vdW-DF2's lattice (a = 3.811 Å), and is 6.6 Å thick, with its lowest 50% of atoms held. In rev-vdW-DF2's tests of this slab with Cl, CO and an adatom, a finer k-mesh than the energies' moved an energy of adsorption by up to 0.01 eV (0.6%), a wider cell (where the site was the same) by 0.04 eV (2.1%), and more held layers by 0.06 eV (3.0%), where the percentages are of those energies' mean size. The clean slab has no moment in rev-vdW-DF2, but r²SCAN+rVV10 has a magnetic state that is 3 meV an atom lower, which isn't used.", "method": "Plane-wave PAW DFT in our DFT code. rev-vdW-DF2 made the structures and vibrations, from starts that learned potentials proposed, and r²SCAN+rVV10, optB88-vdW and RPBE are single points on those structures. optB88-vdW is close kin to rev-vdW-DF2, so their agreement shows little. RPBE has no dispersion, so it binds large fragments too weakly, to the slab and to each other. A star marks what is adsorbed. Energies are electronic, with no zero-point energy unless they say so. PET-MAD ran with D3 dispersion. The slab is Rh64, with its lowest 32 atoms held, in a cell of 1.01 nm² by 22.5 Å, with a dipole correction. Its k-mesh is 2×2 shifted for structures and 3×3 shifted for energies, which are extrapolated from a Gaussian smearing of 0.2 eV. Each energy had a search for lower electronic states. rev-vdW-DF2's also tested for a magnet, and the other methods have spin only where it found one. In a bond or a structure the slab's atoms are marked (s) and the layer's (l), and z is from the slab's highest atom under the layer alone. Atoms count as bonded within 1.22 times the sum of their covalent radii plus 0.1 Å, and hollows of different stacking aren't told apart. Wavenumbers are with the slab held still, so by the reduced mass the stretch of a bond to one of its atoms is too low, by up to about half where that atom is much the lighter. The layer is held still too, so the stretch of a heavy atom's bond to one of its light atoms can be several times too low. The layer's copies are spectators, and whatever the equation names is added to them. Every structure has that same count, which stay whole on the slab but are arranged anew, and its energy is taken against the layer alone, as its own search arranged it, which needn't be the lowest way. What is added can squeeze the spectators into the rest of a small cell, which can cost more than on a wide face at this coverage. Only a metal atom that is added, bare or in a complex, may bond to spectators, and not if one of its ligands is their like. Any other bond to one counts as another species, and so as another step. Whether such a layer would form, or last at a process's temperature, isn't tested here.", "the_layer_alone_in_rev-vdW-DF2": {"copies_by_their_bonds": {"C to 3 Rh": 4}}, "known_errors": ["Against 9 binding energies of H, O and small molecules on Ru, Rh and Ir, derived from measurements, the mean absolute error was 0.33 eV (29% of the mean size) in rev-vdW-DF2, 0.49 (43%) in r²SCAN+rVV10, 0.33 (29%) in optB88-vdW and 0.29 (25%) in RPBE. In rev-vdW-DF2, all of them were too strong. RPBE's error is mostly that of NH₃ and two alkanes, which it binds too weakly or not at all. In rev-vdW-DF2, 7 differences between them of over 0.2 eV (0.61 on average) were 25% off, and 100% had the right sign. So rev-vdW-DF2 missed our pass mark (0.2 eV and 25%, with differences under 50% off and 85% right in sign). Trends between faces are barely tested. No measured case had a halogen, a precursor or a large ligand, or was on Mo or a compound.", "That check is of clean faces. Among spectators only two values were checked, water's binding among O on Ru and CO's barrier to burning among O on Rh (with 0.44 of a layer, against the measured 0.5), and the mean absolute error was 0.18 eV (20% of the mean size) in rev-vdW-DF2, 0.33 (37%) in r²SCAN+rVV10, 0.18 (21%) in optB88-vdW and 0.27 (30%) in RPBE. These are too few for a pass.", "A lower arrangement may exist. A fragment that is no step's reactant has seldom had such a start.", "Of 161 random states and tops on covered faces, a search twice as long from another seed found one lower by over 0.1 eV for 29 (18%), by 1.12 eV at most, and only a higher one for 25. It found one for 1 of the 2 that had none.", "In 14 random cases with no spin in the narrower cells, VASP's r²SCAN+rVV10 gave the saddles' heights over their two ends within 0.008 eV of this program's on average (1.0% of their mean size), and 0.04 eV at worst."], "search": "The learned potential PET-MAD relaxed 56 starts, and then 32 changes to the lowest. Some were set aside, as it bonded to a spectator (6 starts); it broke up (2 starts). Another learned potential relaxed the lowest again. DFT relaxed 4 of the proposed structures.", "reaction": "3 CH4(g) → CCHC* + 5.5 H2(g)", "its_energy_eV": {"covered": {"rev-vdW-DF2": 4.43, "r²SCAN+rVV10": 4.78, "optB88-vdW": 4.53, "RPBE": 5.42, "range": "0.99 eV, 21% of their mean size (0.35 eV without RPBE)", "signs": "agree"}, "clean": {"rev-vdW-DF2": 3.86, "r²SCAN+rVV10": 4.15, "optB88-vdW": 4.0, "RPBE": 4.9}}, "rise_from_the_clean_face_eV": {"rev-vdW-DF2": 0.57, "r²SCAN+rVV10": 0.63, "optB88-vdW": 0.52, "RPBE": 0.52, "range": "0.11 eV, 20% of their mean size (0.11 eV without RPBE)", "signs": "agree"}, "in_rev-vdW-DF2": {"bonded": "C to 3 Rh (×2); C to 1 Rh", "bonded_on_the_clean_face": "C to 3 Rh (×2); C to 1 Rh", "bonds_to_the_slab_Å": {"C1–Rh(s)": [1.95, 2.01, 2.08], "C2–Rh(s)": [2.17], "C4–Rh(s)": [1.94, 2.02, 2.07]}, "own_bonds_Å": {"C1–C2": 1.44, "C2–H3": 1.09, "C2–C4": 1.44}, "bader_charge_e": -0.51, "bader_charges_e": {"C1": -0.29, "C2": -0.03, "H3": 0.1, "C4": -0.3}, "work_function_eV": {"the_layer_alone": 5.79, "with_it": 5.45}, "wavenumbers_cm-1": "298 318 439 467 509 522 632 812 1066 1165 1191 3058", "to_the_nearest_spectators_Å": ["C1–C(l) 3.01", "C1–C(l) 3.17", "C4–C(l) 3.44"], "structure_Å": "C1 0.00 0.00 1.33; C2 1.19 0.41 2.03; H3 1.22 1.12 2.86; C4 2.35 -0.06 1.31; Rh(s) 1.19 0.95 -0.08; Rh(s) -1.52 0.82 0.31; Rh(s) -0.20 -1.47 0.08; Rh(s) 2.52 -1.47 -0.01; Rh(s) 3.81 0.82 0.24; C(l) -1.50 2.60 1.16; C(l) -0.19 -3.15 1.02; C(l) 5.31 1.67 1.05"}, "run_times": ["a search for a fragment's layers with the learned potential PET-MAD (78 atoms): 1,250 s on 16 vCPUs (AMD EPYC).", "anneals by molecular dynamics, and relaxations with a learned potential, and not DFT (68 atoms): 136 s on one shared H100.", "relaxations with a learned potential, and not DFT, 2 runs (68 to 72 atoms): 1 s each on one shared H100.", "rev-vdW-DF2 relaxation of a slab in our DFT code, 9 runs (68 to 72 atoms): 26 to 182 s each on 16 vCPUs (AMD EPYC, Intel Xeon).", "rev-vdW-DF2 single point on a slab in our DFT code, with a search for lower electronic states, 3 runs (68 to 72 atoms): 28 to 249 s each on 16 vCPUs (AMD EPYC).", "a search for a fragment's poses with the learned potential PET-MAD (68 atoms): 337 s on 16 vCPUs (AMD EPYC).", "a search for a fragment's poses among spectators with the learned potential PET-MAD (72 atoms): 134 s on 16 vCPUs (Intel Xeon).", "r²SCAN+rVV10 single point on a slab in our DFT code, with a search for lower electronic states, 2 runs (68 to 72 atoms): 116 to 158 s each on 16 vCPUs (AMD EPYC).", "optB88-vdW single point on a slab in our DFT code, with a search for lower electronic states, 2 runs (68 to 72 atoms): 39 to 49 s each on 16 vCPUs (AMD EPYC).", "RPBE single point on a slab in our DFT code, with a search for lower electronic states, 2 runs (68 to 72 atoms): 29 to 67 s each on 16 vCPUs (AMD EPYC).", "rev-vdW-DF2 force constants of an adsorbate by finite differences in our DFT code (72 atoms): 426 s on 16 vCPUs (Intel Xeon)."]}